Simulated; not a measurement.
{"material": "amorphous SiO₂/largely crystalline HfO₂ with an oxide layer of Rb", "family": "dipole layers between amorphous silica and largely crystalline hafnia", "design": {"dopant": "Rb", "codopant": null, "share": 50}, "added_cations_1e14_per_cm2": {"Rb": 7.26}, "method": "Learned potentials made this structure. NEP89 quenched the two films, and PET-MAD relaxed them, and then, with every mass set to 25 u, melted the middle of the stack at 5000 K, held it at 3200 K for 4.5 ps, cooled it to 1400 K in 9 ps and then to 100 K, and relaxed it. r²SCAN at 500 eV (PAW, Γ point, dipole correction) then relaxed it for up to 12 steps, towards 0.12 eV/Å. Atoms tagged 0 stayed where the potentials put them, and those tagged 2 moved as one body. The undoped stacks' and crystalline oxides' values were calculated beforehand in the DFT code, with the same PAW files. A threshold shift is the vacuum step of a blank, which is the same stack with a layer of HfO₂, less this stack's.", "check_against_measurements": "This method missed its check: for six elements, differences between mean shifts were 0.32 V off, where 0.25 was allowed and predicting no change gives 0.44. That supports a large change's direction, and not its size. The other quantities are unchecked. No measured shift was compared for Rb.", "limits": "There is no silicon channel, gate metal or fixed charge, and the layer was put at the interface by hand. The potentials have no explicit long-range electrostatics. PET-MAD's energies favour large dipoles more than r²SCAN's do, so it probably exaggerates differences between layers. The slab's free faces can set its gap. The melt's height is fixed by an assumed volume for each oxide, which the added thickness mostly repeats.", "note": "This is one small glass. Its step scatters from glass to glass by 0.6 to 1.2 V, depending on the layer, so only the mean of many is a prediction. A state's shares are as the DFT code divides it among the atoms, and another division would give other shares.", "zero_of_the_shifts": "The blank only adds HfO₂ to HfO₂, which should shift nothing, yet its vacuum step lies 0.26 ± 0.05 V from that of the stack with no layer, for an unknown cause. So the zero of these shifts is unsure by about that much, and those from the blank were mostly more negative than the measured ones.", "threshold_shift_of_all_cells_V": {"mean": -2.166, "standard_error": 0.126, "cells": 112, "mean_from_the_stack_with_no_layer": -1.906}, "r2SCAN": {"vacuum_step_hafnia_less_silica_eV": 0.096, "slab_gap_eV": 3.508, "highest_filled_state_shares": {"Si": 0.0, "O": 0.9, "Hf": 0.05, "Rb": 0.04}, "lowest_empty_state_shares": {"Si": 0.08, "O": 0.56, "Hf": 0.2, "Rb": 0.16}, "threshold_shift_V": -1.639, "largest_force_left_eV_per_angstrom": 0.377, "dopants": {"Rb": {"effective_coordination_number": 4.97, "oxygen_bond_angstrom": 2.871, "share_of_its_oxygens_on_Si": 0.5, "share_of_its_oxygens_on_Hf": 0.5}}, "Si_O_Si_bridges": 46, "oxygens_on_one_Si": 4, "O_O_bonds": 0}, "structure_from_the_learned_potentials": {"cell_angstrom": [10.5, 10.5, 29.0], "elements": "Si O Si Si Si O O O O Si O O Si O O O O O Si O O Si O O Si Si O Si O Si O O O O Si O O Si O Si O O O Si Si O Si Si Si O Si O O O Si O O O O O O O O Si O O O O O Si O O Hf O Hf O O O O O O Hf O O O Hf Hf O Hf O O Hf Hf Hf O O Hf O Hf O O Hf Hf Hf O Hf O O O Hf O O Hf Hf Hf O O O O O O Hf O O Hf O O O O O O O O O O Hf O O Hf Hf O O O O Rb Rb O O O Rb Rb O Rb Rb Rb Rb", "tags": "000010011100010000011100110110011101101110000110110000111001101111001000221212122212212122222111211121122122221122122121122111222221111112111111111111111111", "positions_angstrom": [[8.664, 9.329, 6.057], [10.185, 8.838, 5.996], [7.684, 6.596, 5.91], [7.259, 2.282, 8.336], [8.892, 8.544, 11.003], [2.057, 10.131, 5.978], [5.978, 1.662, 7.543], [2.624, 5.593, 11.187], [4.254, 7.586, 11.79], [2.803, 2.358, 8.921], [9.453, 3.037, 5.064], [3.985, 9.291, 7.454], [4.941, 5.082, 6.084], [10.218, 0.174, 9.118], [10.035, 4.465, 7.313], [1.264, 8.725, 8.042], [8.048, 9.364, 7.577], [1.68, 3.224, 8.11], [7.469, 8.053, 8.377], [3.597, 10.342, 12.12], [3.548, 7.318, 9.287], [2.333, 0.468, 11.327], [6.226, 5.941, 5.567], [8.746, 0.332, 5.447], [5.214, 4.41, 9.029], [3.851, 6.492, 10.652], [8.416, 2.32, 7.221], [9.172, 0.832, 10.181], [4.123, 3.253, 9.159], [5.539, 1.998, 5.997], [4.389, 0.881, 5.726], [0.158, 5.995, 12.162], [10.283, 8.268, 10.196], [7.78, 1.38, 9.555], [3.386, 0.126, 6.768], [2.511, 1.794, 10.402], [0.509, 4.916, 9.783], [2.026, 5.938, 5.931], [8.757, 10.155, 11.235], [4.758, 9.222, 11.685], [6.714, 3.712, 8.972], [6.88, 1.986, 5.074], [7.811, 8.13, 5.309], [4.512, 8.522, 8.755], [0.859, 4.606, 8.227], [9.812, 2.092, 10.943], [0.192, 2.228, 12.358], [1.22, 8.806, 6.421], [1.101, 5.029, 11.329], [5.103, 5.438, 10.306], [9.922, 4.499, 5.684], [8.8, 5.603, 5.288], [1.813, 5.718, 7.532], [5.887, 7.891, 8.236], [9.792, 6.866, 13.351], [1.086, 3.59, 12.074], [5.961, 9.394, 12.662], [4.932, 5.23, 7.687], [3.539, 5.602, 5.465], [1.876, 9.764, 10.351], [1.229, 0.937, 12.41], [0.9, 5.006, 5.167], [4.868, 9.455, 10.046], [0.668, 9.354, 9.386], [7.774, 8.01, 9.943], [8.697, 7.661, 12.302], [4.967, 3.49, 5.773], [1.839, 7.519, 5.678], [0.25, 7.91, 14.01], [8.409, 1.913, 5.65], [7.998, 6.759, 7.525], [3.024, 1.074, 8.011], [6.24, 5.265, 22.411], [7.352, 3.515, 22.12], [4.522, 0.068, 19.804], [10.073, 0.013, 21.923], [0.731, 3.48, 18.259], [7.682, 1.766, 23.934], [8.753, 8.554, 19.679], [4.873, 1.763, 23.886], [10.072, 3.508, 21.918], [3.576, 0.012, 23.509], [3.18, 0.026, 18.312], [2.104, 0.012, 22.117], [7.353, 0.017, 22.121], [2.102, 8.714, 18.403], [0.988, 1.762, 22.4], [8.828, 5.322, 19.576], [0.99, 8.762, 22.402], [2.432, 8.764, 23.932], [2.431, 1.765, 23.925], [8.828, 3.513, 23.507], [0.99, 5.261, 22.4], [9.759, 3.497, 19.659], [0.71, 0.055, 18.206], [0.552, 7.019, 18.173], [6.241, 8.767, 22.409], [5.643, 3.018, 17.984], [9.962, 6.905, 19.855], [2.765, 2.103, 16.63], [4.824, 0.015, 21.926], [4.827, 7.12, 19.719], [1.774, 5.338, 18.277], [8.827, 0.015, 23.509], [7.684, 5.264, 23.936], [1.997, 1.696, 18.517], [10.126, 1.764, 23.879], [4.874, 5.264, 23.885], [2.102, 7.012, 22.118], [6.238, 1.766, 22.41], [5.893, 0.06, 18.251], [0.71, 1.706, 20.227], [3.576, 7.012, 23.51], [3.574, 3.512, 23.509], [9.92, 10.484, 19.735], [10.071, 7.012, 21.919], [4.874, 8.762, 23.882], [3.6, 8.775, 19.977], [2.431, 5.262, 23.931], [6.043, 1.761, 20.28], [8.553, 3.119, 17.993], [8.83, 7.013, 23.51], [7.684, 8.769, 23.936], [5.087, 4.124, 15.178], [4.811, 3.42, 19.813], [2.439, 8.613, 16.564], [4.823, 7.013, 21.926], [10.126, 5.261, 23.875], [4.823, 3.513, 21.927], [2.103, 3.514, 22.114], [10.126, 8.758, 23.878], [6.065, 7.417, 18.092], [0.728, 8.801, 20.263], [6.076, 8.858, 20.303], [3.164, 6.737, 18.716], [7.125, 8.991, 18.629], [0.847, 5.277, 20.259], [7.352, 7.016, 22.126], [3.942, 3.685, 16.615], [7.319, 1.726, 18.592], [8.869, 5.866, 14.166], [8.434, 0.047, 18.117], [3.459, 1.827, 19.991], [3.327, 4.054, 18.687], [0.34, 10.218, 15.321], [7.128, 1.328, 13.242], [5.625, 5.27, 20.222], [9.753, 2.192, 13.603], [2.413, 4.998, 16.419], [8.273, 5.094, 10.831], [6.318, 6.678, 13.775], [8.69, 1.708, 20.093], [4.221, 10.407, 15.764], [7.296, 5.205, 16.937], [2.657, 6.899, 14.526], [10.346, 3.91, 15.558]]}, "structure_after_r2SCAN": {"cell_angstrom": [10.5, 10.5, 29.0], "elements": "Si O Si Si Si O O O O Si O O Si O O O O O Si O O Si O O Si Si O Si O Si O O O O Si O O Si O Si O O O Si Si O Si Si Si O Si O O O Si O O O O O O O O Si O O O O O Si O O Hf O Hf O O O O O O Hf O O O Hf Hf O Hf O O Hf Hf Hf O O Hf O Hf O O Hf Hf Hf O Hf O O O Hf O O Hf Hf Hf O O O O O O Hf O O Hf O O O O O O O O O O Hf O O Hf Hf O O O O Rb Rb O O O Rb Rb O Rb Rb Rb Rb", "tags": "000010011100010000011100110110011101101110000110110000111001101111001000221212122212212122222111211121122122221122122121122111222221111112111111111111111111", "positions_angstrom": [[8.664, 9.329, 6.057], [10.185, 8.838, 5.996], [7.684, 6.596, 5.91], [7.259, 2.282, 8.336], [8.902, 8.499, 10.988], [2.057, 10.131, 5.978], [5.978, 1.662, 7.543], [2.643, 5.622, 11.152], [4.312, 7.601, 11.752], [2.825, 2.372, 8.91], [9.453, 3.037, 5.064], [3.985, 9.291, 7.454], [4.941, 5.082, 6.084], [10.231, 0.16, 9.104], [10.035, 4.465, 7.313], [1.264, 8.725, 8.042], [8.048, 9.364, 7.577], [1.68, 3.224, 8.11], [7.469, 8.053, 8.377], [3.624, 10.309, 12.13], [3.552, 7.324, 9.279], [2.392, 0.471, 11.311], [6.226, 5.941, 5.567], [8.746, 0.332, 5.447], [5.255, 4.413, 9.026], [3.89, 6.493, 10.633], [8.416, 2.32, 7.221], [9.173, 0.8, 10.164], [4.149, 3.258, 9.113], [5.539, 1.998, 5.997], [4.389, 0.881, 5.726], [0.316, 6.093, 12.256], [10.307, 8.249, 10.2], [7.783, 1.345, 9.535], [3.386, 0.126, 6.768], [2.593, 1.794, 10.396], [0.5, 4.988, 9.76], [2.026, 5.938, 5.931], [8.798, 10.119, 11.223], [4.807, 9.225, 11.645], [6.742, 3.705, 8.987], [6.88, 1.986, 5.074], [7.811, 8.13, 5.309], [4.512, 8.522, 8.755], [0.859, 4.606, 8.227], [9.815, 2.058, 10.933], [0.25, 2.272, 12.288], [1.22, 8.806, 6.421], [1.098, 5.109, 11.282], [5.115, 5.43, 10.298], [9.922, 4.499, 5.684], [8.8, 5.603, 5.288], [1.813, 5.718, 7.532], [5.887, 7.891, 8.236], [9.845, 6.954, 13.361], [1.112, 3.636, 11.97], [6.055, 9.417, 12.56], [4.932, 5.23, 7.687], [3.539, 5.602, 5.465], [1.887, 9.775, 10.351], [1.292, 0.988, 12.377], [0.9, 5.006, 5.167], [4.863, 9.49, 10.015], [0.677, 9.344, 9.394], [7.768, 8.037, 9.934], [8.713, 7.614, 12.287], [4.967, 3.49, 5.773], [1.839, 7.519, 5.678], [0.157, 8.1, 14.066], [8.409, 1.913, 5.65], [7.998, 6.759, 7.525], [3.024, 1.074, 8.011], [7.456, 5.494, 21.814], [8.568, 3.744, 21.523], [5.725, 0.295, 19.217], [11.289, 0.242, 21.326], [1.914, 3.708, 17.669], [8.898, 1.995, 23.337], [9.95, 8.751, 19.01], [6.09, 1.992, 23.289], [11.288, 3.737, 21.321], [4.792, 0.241, 22.912], [4.343, 0.235, 17.762], [3.32, 0.241, 21.52], [8.569, 0.246, 21.524], [3.277, 8.92, 17.883], [2.204, 1.991, 21.802], [10.022, 5.521, 19.064], [2.206, 8.992, 21.805], [3.648, 8.992, 23.335], [3.647, 1.994, 23.328], [10.044, 3.742, 22.91], [2.206, 5.49, 21.804], [10.968, 3.7, 19.104], [1.879, 0.292, 17.657], [1.731, 7.18, 17.557], [7.457, 8.996, 21.812], [6.81, 3.225, 17.356], [11.164, 7.105, 19.261], [3.855, 2.306, 16.066], [6.04, 0.244, 21.329], [6.012, 7.361, 19.15], [2.994, 5.535, 17.672], [10.043, 0.244, 22.912], [8.9, 5.493, 23.339], [3.181, 1.927, 17.989], [11.342, 1.992, 23.282], [6.09, 5.493, 23.288], [3.318, 7.242, 21.521], [7.454, 1.995, 21.813], [7.076, 0.293, 17.64], [1.894, 1.952, 19.65], [4.792, 7.241, 22.913], [4.79, 3.742, 22.912], [11.083, 10.686, 19.153], [11.287, 7.24, 21.322], [6.09, 8.991, 23.285], [4.801, 9.003, 19.421], [3.647, 5.491, 23.334], [7.244, 2.0, 19.671], [9.758, 3.334, 17.438], [10.046, 7.242, 22.913], [8.9, 8.998, 23.339], [6.095, 3.811, 14.346], [6.0, 3.645, 19.217], [3.529, 8.769, 16.028], [6.039, 7.242, 21.329], [11.342, 5.49, 23.278], [6.039, 3.742, 21.33], [3.319, 3.743, 21.517], [11.342, 8.987, 23.281], [7.147, 7.711, 17.441], [1.92, 9.002, 19.654], [7.3, 9.082, 19.687], [4.343, 6.949, 18.18], [8.297, 9.215, 17.989], [2.069, 5.505, 19.66], [8.568, 7.245, 21.529], [5.112, 3.782, 15.976], [8.512, 1.944, 17.998], [9.028, 5.91, 14.215], [9.619, 0.278, 17.503], [4.665, 2.041, 19.43], [4.49, 4.215, 18.103], [1.077, 10.462, 15.059], [7.422, 1.284, 13.185], [6.818, 5.501, 19.582], [9.883, 2.327, 13.584], [3.721, 5.249, 15.806], [7.756, 4.537, 12.248], [6.356, 7.146, 14.365], [9.875, 1.904, 19.509], [5.091, 10.609, 15.181], [8.438, 5.463, 16.72], [2.658, 7.167, 14.13], [11.246, 4.047, 15.134]]}, "run_times": ["melt and quench of 2 cells with the learned potential PET-MAD, 64 runs (156 atoms): 2,021 to 5,232 s each on 4 vCPUs (AMD EPYC, Intel Xeon).", "r²SCAN relaxation, 121 runs (156 atoms): 140 to 1,164 s each on 16 vCPUs (AMD EPYC, Intel Xeon).", "HSE06 single point, 4 runs (156 atoms): 389 to 1,005 s each on 16 vCPUs (AMD EPYC, Intel Xeon)."]}